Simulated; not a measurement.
{"formula": "BaSi2O5", "space_group": "Pnma", "property": "the electronic and static permittivities, Born charges and optical vibrations at Γ", "method": {"name": "the dielectric response, starting from the crystal as relaxed in PBE0", "program": "our DFT code", "run_in": "PBE0", "as_run": ["Our DFT code calculated the response to a field and the vibrations at Γ by perturbation theory in PBE0, for the relaxed crystal. The force constants come from a coarser k-mesh than usual, and are corrected by the change that r²SCAN shows between the two."], "by_quantity": ["birefringence: PBE0, of the electrons alone, at long wavelengths; in size", "refractive index: PBE0, of the electrons alone, at long wavelengths"], "in_general": "Perturbation theory gives the electronic permittivity and, except in most magnets, the Born charges. Where it can't take the ground state's functional, another stands in. Harmonic vibrations give the ions' part. Against measurements, r²SCAN's electronic permittivity was typically 5% off (HSE06's 2%), at worst 31% high or 66% low, and the top frequency 3%. Across 120 crystals, r²SCAN's static permittivity was typically 4% off below 20, and 21% above. Our DFT code gives the electrons' response and force constants. A repeat uses VASP. Our own scripts take slopes where runs give only forces or Berry phases, impose symmetry and sum rules, find the modes, and apply Gonze and Lee's formulas."}, "notes": ["Our DFT code calculated the response to a field and the vibrations at Γ by perturbation theory in PBE0, for the relaxed crystal. The force constants come from a coarser k-mesh than usual, and are corrected by the change that r²SCAN shows between the two."], "values": {"electronic_permittivity": 2.54, "static_permittivity": 8.1, "refractive_index": 1.594, "birefringence": 0.025, "lowest_optical_vibration_at_Γ_in_cm⁻¹": 49, "highest_vibration_at_Γ_without_the_longitudinal_shift_in_cm⁻¹": 1183, "highest_vibration_at_Γ_with_the_longitudinal_shift_in_cm⁻¹": 1184}, "structure": {"cell": {"a": 13.557, "b": 7.714, "c": 4.663}, "sites": [["Ba", "4c", 0.0438, 0.25, 0.2129], ["Si", "8d", 0.1836, 0.5478, 0.6449], ["O", "4c", 0.338, 0.25, 0.059], ["O", "8d", 0.0866, 0.0377, 0.7657], ["O", "8d", 0.2188, 0.0509, 0.3514]], "relaxed_in": "PBE0", "starting_structure": "a measured one from the Crystallography Open Database"}, "notes_on_the_results": {"notes": ["Electronic permittivity ε∞, with the ions held: 2.57 along a, 2.55 along b and 2.49 along c, with a mean of 2.54. Well below the gap and above the vibrations, the mean gives a refractive index of 1.594, and the birefringence is 0.025.", "Born charges in e, as means over directions: Ba +2.62, Si +3.14, O1 −1.80 (principal values −2.96, −1.37 and −1.08), O2 −1.76 (principal values −2.13, −1.68 and −1.47), O3 −1.79 (principal values −2.79, −1.53 and −1.04).", "Static permittivity, with the ions free and the cell held: 6.57 along a, 8.86 along b and 8.93 along c, with a mean of 8.12. Of the 5.58 that the ions add to the mean, 1.42 comes from the vibration at 86 cm⁻¹ (kinetic energy 51% Ba, 30% O and 20% Si), 1.42 from that at 102 cm⁻¹ (49% Ba, 31% O and 20% Si) and 0.60 from that at 128 cm⁻¹ (57% O, 32% Ba and 11% Si). The polar vibrations' mean frequency, weighted by what each adds and taken over inverse squares, is 118 cm⁻¹.", "Optical vibrations at Γ, without the longitudinal shift, run from 49 to 1183 cm⁻¹, and number 93. The lowest one's kinetic energy is 64% O, 24% Si and 12% Ba, and the highest one's 61% O and 39% Si. With the field that a long polar wave brings, the highest frequency in any direction is 1184 cm⁻¹."]}, "run_times": {"this_calculation": ["Our DFT code, PBE0 DFPT Γ-point phonons with their ground state (32 atoms, 8 k-points): 48 min on 16 vCPUs (Intel Xeon).", "Our DFT code, r²SCAN DFPT Γ-point phonons with their ground state, 2 runs (32 atoms): 48 s (24 k-points) and 63 s (8 k-points) on 16 vCPUs (AMD EPYC).", "Our DFT code, PBE0 single point (32 atoms, 6 k-points): 12 s on 16 vCPUs (AMD EPYC).", "Our DFT code, PBE0 DFPT permittivity and Born charges with their ground state (32 atoms, 6 k-points): 11 min on 16 vCPUs (AMD EPYC).", "Together these used 16 vCPU-hours."]}}